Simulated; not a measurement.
{"series": "A metal's adatom takes a ligand from the terrace and desorbs (the element that it takes: F; the atoms of that element that it already has: 1; its other ligands, which are O atoms: 1; the atoms of that element on the cell's terrace: 9)", "what_changes": "the metal and its face", "about": "These values are gathered from the members' own records, and the series may have further members that aren't given here. A pair of members is compared in the methods that have both. The methods disagree on it if two put it in opposite orders, each by more than any stated margin, and it's otherwise too close to tell if one is within that margin. Signs are counted likewise. A percentage is null where the mean size is within the margin. Agreement between methods doesn't show that they're right.", "quantities": [{"quantity": "the barrier to the ligand's uptake, from the lowest earlier minimum, in eV"}, {"quantity": "the reaction energy of the ligand's uptake, to the lowest adsorbed product found, in eV"}, {"quantity": "the desorption energy of the lowest adsorbed product found, in eV"}, {"quantity": "the reaction energy, to the product in the gas, in eV", "methods_and_checks": ["Plane-wave PAW DFT on slabs in the DFT code, with no zero-point terms. A learned potential proposed the structures, r²SCAN+rVV10 converged them, and any other method is a single point on those. This sort of step hasn't been checked against measurements. In a related check of 14 measured bonds of H, O, Cl and I atoms to metals, r²SCAN+rVV10 overbound by a mean 12% (28% in the four with a halogen), where RPBE erred by 5%. RPBE has no dispersion term, so can put a state that dispersion binds, as it does a large adsorbed molecule, far too high. The methods' agreement is therefore also counted without it."], "agreement": {"margin": 0.03, "all methods but RPBE": {"on_each_pair's_order": {"agree": 10, "disagree": 0}}, "all methods": {"on_each_pair's_order": {"agree": 10, "disagree": 0}}, "rev-vdW-DF2 against r²SCAN+rVV10": {"on_each_pair's_order": {"agree": 10, "disagree": 0}, "mean_difference": -0.536, "mean_absolute_difference_as_percent_of_the_mean_size": 11.8}, "RPBE against r²SCAN+rVV10": {"on_each_pair's_order": {"agree": 10, "disagree": 0}, "mean_difference": -1.98, "mean_absolute_difference_as_percent_of_the_mean_size": 43.8}}}]}